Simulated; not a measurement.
{"formula": "Mn2RuGe", "space_group": "F-43m", "property": "magnetic ground state among collinear orders", "method": {"name": "r²SCAN", "program": "dft", "known_error": "On metals of V to Ni other than oxides and halides in our tests, it told rightly whether a magnet has a net moment or is an antiferromagnet in 82 of 96, made strong magnets' net moments 14% too large on average, and gave moments to 13 of 22 that have no magnetic order. Its competing phases and elements may have used any of our builds. Put on one zero, their energies agreed within 0.13 meV per atom in nine of ten, but about one magnetic run in fifty ended in another state."}, "notes": ["The moments are spins alone, and a site's is that within a sphere whose radius is about 0.4 of its atom's shortest bond.", "A label such as Mn1 counts that element's sites, in the structure's order.", "Plain r²SCAN's moments in the antiferromagnetic metals that we tested were about right where the measured ones are large, but 1 to 2 μB too high where those are about 2 μB or less. Plain r²SCAN also gives moments, small or large, to many metals that have no magnetic order.", "r²SCAN's large moments on Mn made several metals' volumes over 5% too large in our tests."], "caution": "Some of these results are doubtful; see the notes after them.", "structure": {"cell": {"a": 6.002}, "sites": [["Mn", "4a", 0, 0, 0], ["Mn", "4c", 0.25, 0.25, 0.25], ["Ru", "4b", 0.5, 0.5, 0.5], ["Ge", "4d", 0.75, 0.75, 0.75]], "relaxed_in": "r²SCAN", "starting_structure": "a calculated one from the Materials Project"}, "values": {"magnetic_order": "antiferromagnetic", "kind_of_order_is_decided_in_this_method": true, "net_moment_μB_per_formula_unit": 0.0, "site_moments_μB": {"Mn1": [3.31, -3.31], "Mn2": [3.52, -3.52], "Ru": [0.24, -0.24]}, "list_of_orders": [{"order": "the ground state's order (spins opposed in 3/4 of the Mn1–Mn2 pairs at 2.63 Å, half of the Mn1–Mn1 pairs at 4.29 Å and 1/4 of the Mn1–Mn2 pairs at 5.04 Å)", "energy_meV_per_magnetic_atom": -90}, {"order": "spins opposed in 3/4 of the Mn1–Mn2 pairs at 2.63 Å, half of the Mn1–Mn1 pairs at 4.29 Å and 5/12 of the Mn1–Mn2 pairs at 5.04 Å", "energy_meV_per_magnetic_atom": -67}, {"order": "spins opposed in all of the Mn1–Mn2 pairs at 2.63 Å, none of the Mn1–Mn1 pairs at 4.29 Å and all of the Mn1–Mn2 pairs at 5.04 Å", "energy_meV_per_magnetic_atom": -56}, {"order": "parallel spins", "energy_meV_per_magnetic_atom": 0}]}, "ground_state": {"method": "r²SCAN", "program": "dft", "energy_above_hull_meV_per_atom": 35}, "notes_on_the_results": {"notes": ["By their coarse meshes of k-points, the list's energies can be several meV off.", "In a separate calculation of its elastic constants at 0 K, a strain lowered the structure's energy, so it came out mechanically unstable. These values are for it undistorted.", "Spins are opposed in 3/4 of the Mn1–Mn2 pairs at 2.60 Å.", "This is the lowest state found from ten collinear starts. The list's distances and energies, per Mn, are from rougher runs with fewer k-points, on the structure relaxed from parallel spins. With the two compared states relaxed and with the full k-points, this state lies 113 meV per Mn below parallel spins. The list leaves out further states, from −50 up.", "In its magnetic order, a distortion strains the crystal by up to 0.6% and shifts atoms by up to 0.04 Å, which is averaged out in the structure that is given."]}}